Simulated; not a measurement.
{"formula": "CsInP", "space_group": "C2/m", "property": "electric field gradients and quadrupole couplings", "method": {"name": "r²SCAN+rVV10", "program": "dft", "known_error": "In our tests on 74 crystals, 83 quadrupole couplings of various elements lay typically 10% from the measured ones, and within 25% four times in five, though small ones can be far off."}, "notes": ["The gradients are for atoms at rest. Vzz is the tensor's principal value of largest size. A coupling is the size of eQVzz/h, for the isotope's tabulated quadrupole moment Q (Stone, IAEA, INDC(NDS)-0833, 2021).", "Spin–orbit coupling is left out, which can move the gradients at and beside In. In our tests it moved some heavy elements' by next to nothing, and Bi's in Bi₂Se₃ by over half."], "caution": "Some of these results are doubtful; see the notes after them.", "values": {"sites": {"Cs": {"Vzz_1e21_V_per_m2": 7.23, "asymmetry": 0.45, "isotope": "133Cs", "quadrupole_coupling_size_MHz": 0.599, "highest_NQR_line_MHz": 0.126}, "In": {"Vzz_1e21_V_per_m2": 4.76, "asymmetry": 1.0, "isotope": "115In", "quadrupole_coupling_size_MHz": 88.9, "highest_NQR_line_MHz": 13.5}, "P": {"Vzz_1e21_V_per_m2": -2.79, "asymmetry": 0.59}}}, "structure": {"cell": {"a": 11.31, "b": 4.27, "c": 8.246, "beta": 99.77}, "sites": [["Cs", "4i", 0.1177, 0, 0.3424], ["In", "4i", 0.377, 0, 0.0427], ["P", "4i", 0.1857, 0, 0.8029]], "relaxed_in": "r²SCAN+rVV10", "starting_structure": "a guess, made by putting other elements into another crystal's structure, and relaxing or resizing it with learned potentials"}, "ground_state": {"method": "r²SCAN+rVV10", "program": "dft", "energy_above_hull_meV_per_atom": 0, "magnetic_order": "none"}, "notes_on_the_results": {"notes": ["By Löwdin's projections, In's p orbital along the axis of Vzz holds 0.54 electrons, and the two across it 0.61 each on average. These counts move charge from anions to cations, so they compare only between sites with like neighbours, and to about 0.03 electron. In our tests an imbalance of under 0.2 electron followed the gradient poorly.", "Where the asymmetry is near 1, Vzz's sign and axis say little.", "The remaining notes are on the crystal's structure and ground state.", "At its size, the gap in r²SCAN+rVV10 is typically 20 to 40% too narrow, by our tests, and can be under half the real one."]}, "run_times": {"this_property": ["r²SCAN+rVV10 single point with electric field gradients (6 atoms, 200 k-points): 20 s on 4 vCPUs (Intel Xeon).", "r²SCAN+rVV10 single point (6 atoms, 200 k-points): 18 s on 4 vCPUs (AMD EPYC).", "Together these used 2.5 vCPU-minutes."]}}